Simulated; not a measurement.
{"formula": "HfRuRh2B", "space_group": "P4/mmm", "property": "plasma frequency and Fermi velocity", "method": {"name": "r²SCAN", "program": "The DFT code and BoltzTraP2 26.3.1", "known_error": "In our tests on 28 metals, its plasma frequencies missed the measured ones by 13% in the median and were mostly too high, most of all in the magnets Fe and FeSn, at 1.7 and 2.6 times the measured."}, "notes": ["BoltzTraP2 interpolated the bands from 675 irreducible k-points. The sums over the Fermi surface are at 300 K, without spin–orbit coupling. The plasma frequency is Drude's, unscreened. All electrons are taken to have one mean free path λ, which isn't calculated. Correlations that make electrons heavier are left out."], "values": {"plasma_frequency_eV": 3.52, "rms_fermi_velocity_1e5_m_per_s": 3.22, "resistivity_times_mean_free_path_1e-16_ohm_m2": 13.7, "lowest_plasma_frequency_eV": 3.08, "highest_plasma_frequency_eV": 4.27, "resistivity_times_mean_free_path_along_best_axis_1e-16_ohm_m2": 9.54, "resistivity_times_mean_free_path_along_worst_axis_1e-16_ohm_m2": 17.6}, "structure": {"cell": {"a": 4.077, "c": 4.122}, "sites": [["Hf", "1a", 0, 0, 0], ["Ru", "1c", 0.5, 0.5, 0], ["Rh", "2e", 0, 0.5, 0.5], ["B", "1d", 0.5, 0.5, 0.5]], "relaxed_in": "r²SCAN", "starting_structure": "a calculated one from the Alexandria database"}, "ground_state": {"method": "r²SCAN", "program": "dft", "energy_above_hull_meV_per_atom": 66, "magnetic_order": "none"}, "notes_on_the_results": {"notes": ["The plasma frequency is 3.08 eV in the ab plane and 4.27 along c, with a root mean square of 3.52. On their own k-mesh, these sums have 0.63 states per eV and atom at the Fermi level.", "The resistivity times λ is 17.6 × 10⁻¹⁶ Ω m² in the ab plane and 9.54 along c, with a harmonic mean of 13.7."]}, "run_times": {"this_property": ["r²SCAN single point with band energies, 4 runs (5 atoms, 640 k-points): from 10 s (bands at 112 k-points) to 25 s (bands at 320 k-points) on 4 vCPUs (Intel Xeon), summing to 69 s.", "r²SCAN single point with band energies (5 atoms, 640 k-points, bands at 675 k-points): 10 s on 16 vCPUs (Intel Xeon).", "BoltzTraP2, band interpolation and Boltzmann transport, 3 runs (5 atoms, 4 bands): from 3 s (112 irreducible k-points) to 5 s (675 irreducible k-points) on 4 vCPUs (AMD EPYC), summing to 12 s.", "Together these used 8.1 vCPU-minutes."]}}